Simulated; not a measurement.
{"formula": "C8H12O2", "space_group": "P2_1", "property": "refractive index and optical absorption", "method": {"name": "r²SCAN+rVV10 by independent particles, moved to HSE06's gap, without excitons, local fields, phonons or spin–orbit coupling", "program": "dft", "known_error": "In our tests on three crystals of molecules or rare-gas atoms the refractive index was 6 to 9% too high, partly because their relaxed cells are denser than the measured ones."}, "notes": ["Local fields, which are strong in a molecule or a molecular ion, would lower the index most along its bonds, and can halve the birefringence, though they hardly changed a carbonate's.", "The onsets rest on HSE06's gap, which is too narrow in such crystals, and leave out excitons, which lower a real edge and so take back much of that error, or reverse it. In our two tests, that gap lay 0.3 and 0.4 eV above the measured edge of absorption.", "Coordinates of k are in the reciprocal axes of the conventional cell.", "The remaining notes are on the crystal's structure and ground state.", "In a crystal of molecules, the gap in r²SCAN+rVV10 was typically 35 to 45% narrower than by G₀W₀ in our tests."], "structure": {"cell": {"a": 7.528, "b": 6.239, "c": 7.671, "beta": 102.39}, "sites": [["C", "2a", 0.0179, 0, 0.2173], ["C", "2a", 0.0919, 0.0714, 0.7524], ["C", "2a", 0.0941, 0.6368, 0.355], ["C", "2a", 0.1407, 0.8627, 0.311], ["C", "2a", 0.1772, 0.4483, 0.8481], ["C", "2a", 0.2366, 0.2448, 0.7644], ["C", "2a", 0.321, 0.9472, 0.3834], ["C", "2a", 0.4181, 0.1646, 0.8715], ["H", "2a", 0.0646, 0.1604, 0.1936], ["H", "2a", 0.0766, 0.0304, 0.8875], ["H", "2a", 0.0945, 0.6287, 0.4984], ["H", "2a", 0.1359, 0.9255, 0.6947], ["H", "2a", 0.2036, 0.4329, 0.9947], ["H", "2a", 0.2509, 0.2838, 0.6285], ["H", "2a", 0.2603, 0.586, 0.8259], ["H", "2a", 0.3377, 0.4969, 0.3981], ["H", "2a", 0.349, 0.1082, 0.336], ["H", "2a", 0.4065, 0.1285, 1.0083], ["H", "2a", 0.4617, 0.0195, 0.8131], ["H", "2a", 0.5255, 0.284, 0.8791], ["O", "2a", 0.221, 0.4858, 0.3138], ["O", "2a", 0.4368, 0.8539, 0.4946]], "relaxed_in": "r²SCAN+rVV10", "starting_structure": "a measured one from the Crystallography Open Database"}, "values": {"refractive_index_at_long_wavelengths": 1.66, "electronic_permittivity": 2.77, "refractive_index_at_589_nm": 1.69, "refractive_index_at_589_nm_by_polarisation": {"at 25° from c": 1.57, "along b": 1.65, "at 37° from a": 1.84}, "birefringence_at_long_wavelengths": 0.238, "birefringence_at_589_nm": 0.272, "abbe_number": 33, "onset_of_direct_absorption_at_1_per_μm_eV": 4.71, "onset_above_band_gap_eV": 0.04, "onset_of_direct_absorption_at_10_per_μm_eV": 5.1, "direct_absorption_at_589_nm_per_μm": 0, "efficiency_of_an_ideal_solar_cell_0.5_μm_thick_by_direct_absorption_percent": 0.0}, "ground_state": {"method": "r²SCAN+rVV10", "program": "dft", "energy_above_hull_meV_per_atom": 155, "magnetic_order": "none"}, "notes_on_the_results": {"notes": ["Every transition is moved up by 1.28 eV, which makes the least direct gap 4.71 eV, as in HSE06. The band gap in HSE06 is 4.66 eV, and without phonons nothing is absorbed between the two.", "The transition across r²SCAN+rVV10's least direct gap, at a point near k = (0.5, 0.42, 0), is weak: its Kane energy 2|p|²/m is 0.14 eV, as a mean over polarisations. Several states lie at each end, and the Kane energy is summed over those at one end. The first transition at that point whose mean Kane energy is 1 eV or more lies 0.96 eV higher.", "The polarisations' onsets lie close together: their spread, from where one reaches 1 per μm to where all do, is 0.04 eV.", "Up to 12 eV, the mean ε₂, smoothed by 0.1 eV, has peaks of 4.3 at 5.6 eV, 0.63 at 6.7 eV and 1.1 at 7.9 eV.", "The remaining notes are on the crystal's structure and ground state.", "Its volume ends 10% smaller than in the measured structure from which it began. The calculation leaves out thermal and zero-point expansion."]}, "run_times": {"this_property": ["HSE06 single point with band energies (44 atoms, 18 k-points, bands at 9 k-points): 43 s on 16 vCPUs (Intel Xeon).", "r²SCAN+rVV10 single point with independent-particle optics (44 atoms, 54 k-points, 151 bands, k·p interpolation between the k-points): 39 s on 16 vCPUs (Intel Xeon).", "r²SCAN+rVV10 single point with independent-particle optics (44 atoms, 54 k-points, 1 k-point for the optics, 59 empty bands): 20 s on 16 vCPUs (AMD EPYC).", "Together these used 27 vCPU-minutes."]}}